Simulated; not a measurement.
{"formula": "Hf2ON2", "space_group": "P1", "property": "point defect", "of": {"defect": "interstitial O"}, "method": {"name": "r²SCAN supercell at one k-point, searched from several starting structures in PBEsol, corrected for its size, and set against HSE06's band edges", "program": "VASP 6.6.1, with our DFT code for the band edges and the permittivity, and pydefect 0.10.1 for the correction"}, "notes": ["Charges from +2 to −2 were calculated, in a supercell of 80 atoms whose images lie 10.0 Å apart. There, at one mean-value k-point, away from Γ, VASP relaxed 16 defect structures with PBEsol, and then, with r²SCAN, the best at each charge that the defect held. A relaxation stops, often at its first step in the second functional, once it is predicted to gain under 4 meV more in the first or 8 meV in the second, and that gain is counted. One that runs out of steps may have up to 50 meV left. The size correction (after Kumagai and Oba) uses a static permittivity of 23 to 25 by axis.", "The remaining notes are on the crystal's structure and ground state.", "The gap in r²SCAN is typically 20 to 30% too narrow, by our tests."], "caution": "Some of these results are doubtful; see the notes after them.", "values": {"host_band_gap_eV": 3.17, "stable_charges": null, "transition_levels": [{"charges": "+1/0", "above_valence_band_eV": null, "below_conduction_band_eV": null}, {"charges": "0/-2", "above_valence_band_eV": null, "below_conduction_band_eV": null}], "formation_energy_with_fermi_level_at_valence_band_top_eV": {"+1": 3.17, "0": null, "-2": 5.21}, "formation_energy_with_fermi_level_in_mid_gap_eV": 2.05, "growth_for_these_energies": {"favours_the_defect": "most", "chemical_potentials_from_elements_at_0_K_eV": {"O": -4.28}, "in_equilibrium_with": ["N₂ gas at 1000 K and 1 bar", "solid Hf₃O₃N₂ from our own calculations"]}, "opposite_growth": {"chemical_potentials_from_elements_at_0_K_eV": {"O": -4.6}, "in_equilibrium_with": ["solid Hf₃O₃N₂ from our own calculations", "solid Hf₇N₈ from OQMD"], "adds_to_formation_energy_eV": 0.32}, "unpaired_electrons": {"+1": 1, "0": 0, "-2": 0}}, "structure": {"cell": {"a": 8.689, "b": 8.705, "c": 8.704, "alpha": 109.6, "beta": 109.45, "gamma": 109.24}, "sites": [["Hf", "1a", 0, 0, 0], ["Hf", "1a", 0.0036, 0.509, 0.5024], ["Hf", "1a", 0.0485, 0.2622, 0.7332], ["Hf", "1a", 0.2193, 0.4714, 0.1884], ["Hf", "1a", 0.2426, 0.21, 0.4716], ["Hf", "1a", 0.2614, 0.7278, 0.9696], ["Hf", "1a", 0.2842, 0.9717, 0.7633], ["Hf", "1a", 0.4716, 0.1842, 0.2251], ["Hf", "1a", 0.4976, 0.427, 0.9391], ["Hf", "1a", 0.5028, 0.9376, 0.4332], ["Hf", "1a", 0.5329, 0.755, 0.7152], ["Hf", "1a", 0.7135, 0.4679, 0.6879], ["Hf", "1a", 0.7543, 0.712, 0.4826], ["Hf", "1a", 0.7638, 0.2411, 0.983], ["Hf", "1a", 0.7929, 0.9817, 0.2628], ["Hf", "1a", 0.966, 0.6921, 0.2267], ["O", "1a", 0.2181, 0.737, 0.2147], ["O", "1a", 0.2675, 0.2728, 0.2509], ["O", "1a", 0.4764, 0.4942, 0.7071], ["O", "1a", 0.5198, 0.995, 0.7045], ["O", "1a", 0.7063, 0.6915, 0.2039], ["O", "1a", 0.7351, 0.9845, 0.0087], ["O", "1a", 0.7841, 0.9939, 0.5165], ["O", "1a", 0.9798, 0.4867, 0.7519], ["N", "1a", 0.0088, 0.2545, 0.4631], ["N", "1a", 0.023, 0.7732, 0.5079], ["N", "1a", 0.0232, 0.9498, 0.2317], ["N", "1a", 0.2067, 0.9504, 0.9643], ["N", "1a", 0.2442, 0.1803, 0.7019], ["N", "1a", 0.2885, 0.71, 0.7361], ["N", "1a", 0.2988, 0.4987, 0.9874], ["N", "1a", 0.4777, 0.6789, 0.4401], ["N", "1a", 0.4879, 0.1847, 0.4888], ["N", "1a", 0.5248, 0.9567, 0.2013], ["N", "1a", 0.5279, 0.2348, 0.0209], ["N", "1a", 0.7202, 0.4496, 0.4306], ["N", "1a", 0.7634, 0.4649, 0.9413], ["N", "1a", 0.7921, 0.7531, 0.7483], ["N", "1a", 0.9758, 0.2032, 0.9232], ["N", "1a", 0.9959, 0.4529, 0.2464]], "relaxed_in": "r²SCAN", "starting_structure": "a calculated one from the Materials Project"}, "ground_state": {"method": "r²SCAN", "program": "our DFT code", "energy_above_hull_meV_per_atom": 0, "magnetic_order": "none"}, "notes_on_the_results": {"notes": ["Aligned by the mean electrostatic potential, HSE06's valence-band top lies 0.46 eV below r²SCAN's, and its conduction-band bottom 0.25 eV above r²SCAN's, whose gap is 2.45 eV with the supercell's settings. These values leave out spin–orbit coupling, which hardly changes the ground state's gap. Unless it is said below, a deep level stays put while those edges move, so its depth changes by that edge's shift.", "At a charge of −2, it has 4 Hf at 2.09 to 2.20 Å, 3 O at 2.42 to 2.53 Å and 2 N at 2.47 to 2.52 Å. At a charge of +1, with one unpaired electron and 52% of the atoms' spin on one N, it has 1 N at 1.38 Å, and one N atom has moved 0.7 Å away from it.", "From its element at 0 K, whatever else that would form, it costs 4.28 eV less.", "The following capture's numbers are only for information, and aren't settled, since the energy of one of its two charges isn't. At a charge of +1 the defect can capture an electron from the conduction-band bottom, which frees 2.24 eV. The atoms then move, by 3.0 amu^½ Å in mass-weighted distance, and give 1.03 eV to phonons, so the emission peaks at 1.21 eV. Of that relaxation, 0.21 eV is the correction for the cell's size, mostly for the ions' polarisation beyond it. The motion and its forces are only those within the cell. By the forces that set off that motion, the phonons' mean energy is 63 meV, and so the Huang–Rhys factor is 16. That makes the band 0.60 eV wide at half its height in the cold, and 0.65 eV at 300 K. The two states' parabolas cross 0.36 eV up, which is the classical barrier to capture without light. Any error in HSE06's gap passes into these energies. This capture is at the level (+1/0), 0.93 eV above the valence-band top and 2.24 eV below the conduction-band bottom. That isn't among the levels above, since the state at a charge of 0 misses being stable by 0.25 eV where it comes nearest. In that state, it has 1 N at 1.46 Å.", "These further numbers aren't settled. A state at a charge of +2 isn't counted, since this method can't put a further, loosely held hole on the same footing as the trapped first one. If it is counted, then by r²SCAN's own states, at +2, +1, 0 and −2, without the trapped one, (+2/+1) lies 0.23 eV above the valence-band top.", "The closed shell at a charge of 0 came out unstable beside a stable open one, from whose structure it wasn't started. So a lower form or spin of it may have been missed, and its energy and levels aren't settled.", "These numbers aren't settled, and are only for information. The charges that came out stable are +1 and −2. With the Fermi level at the valence-band top, the formation energy came out at 4.10 eV at a charge of 0. Counted from the valence-band top, the runs put the level (+1/−2) at 0.68 eV.", "With the Fermi level at the valence-band top, the formation energy is 4.72 eV at a charge of −1. By these runs that charge is never stable.", "N₂ and O₂ are taken as no richer than at 1000 K and 1 bar, and all else is at 0 K. With the Fermi level less than 0.56 eV below the conduction-band bottom its energy is below zero, so it would form until it had pushed the Fermi level back.", "Each charge's spin was chosen at a k-point that splits degenerate levels, and in PBEsol unless another came close there, so a higher one may be the true one. Only its likeliest places were calculated, so a lower one may have been missed. Only the nearest neighbours are listed, so longer bonds may be left out. HSE06 often makes so wide a gap too narrow, by a few tenths of an eV or, in the widest, by over 2 eV, so levels may lie further from one edge or both than is given, and one just inside the true gap may be missed. The edges' error also passes into the formation energies of charged states, and of those with a shallow or localised carrier.", "Another form of this crystal is 2 meV per atom lower, so this one may be unstable to a distortion that this supercell can't hold."], "on_the_method": {"known_error": "This sort of defect wasn't checked systematically, but donors' levels deeper than 0.1 eV were 0.4 eV from measured ones on average, and anion vacancies' 0.6 eV; formation energies were 0.5 eV off for Schottky and Frenkel pairs, nearly all in halides, and a like calculation of neutral oxygen vacancies was 0.8 eV off."}}, "run_times": {"this_property": ["Our DFT code, r²SCAN single point (40 atoms, 3×3×3 k-mesh): 23 s on 16 vCPUs (AMD EPYC).", "Our DFT code, HSE06 single point with band energies (40 atoms, 3×3×3 k-mesh, bands at 1 k-point): 13 min on 32 vCPUs (Intel Xeon).", "Our DFT code, r²SCAN single point with band energies (40 atoms, 48 k-points, bands at 4 k-points): 51 s on 16 vCPUs (AMD EPYC).", "Our DFT code, r²SCAN DFPT Γ-point phonons, permittivity and Born charges with their ground state (40 atoms, 3×3×3 k-mesh, further k-points of its own for the field's response): 11 min on 16 vCPUs (AMD EPYC).", "pydefect, finite-size charge corrections, 22 runs: 2 to 6 s each on 4 vCPUs, summing to 66 s.", "Its runs, timed or not, include those on the perfect crystal, and any on an element, but not those behind its hull of competing phases."]}}